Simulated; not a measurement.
{"formula": "AcSnSbO6", "space_group": "P-31c", "property": "spin–orbit splittings at the band edges", "method": {"name": "r²SCAN with spin–orbit coupling", "program": "dft", "known_error": "In our tests on 11 semiconductors with no atom heavier than tellurium, r²SCAN's split-off energies were typically 5% under the measured ones (in Carrier and Wei, arXiv:cond-mat/0403409), while its gaps are usually too narrow, and its spin splittings have had only one test against measurement (Sakano et al., arXiv:1205.3005)."}, "notes": ["The bands, and so the gap, were made self-consistent with spin–orbit coupling, with no atom moved.", "The crystal has an inversion, which with time reversal keeps every level twofold, so no band's spins are split.", "Coordinates of k are in the reciprocal axes of the conventional cell.", "The remaining notes are on the crystal's structure and ground state.", "The gap in r²SCAN is typically 20 to 30% too narrow, by our tests."], "values": {"r²SCAN_gap_without_the_coupling_eV": 3.76, "r²SCAN_gap_with_the_coupling_eV": 3.73, "valence_top_at": "near k = (0.14, 0.14, 0.22)", "conduction_bottom_at": "Γ", "valence_spin_splitting_meV": 0, "valence_spin_splitting_coefficient_α_eV_Å": 0, "conduction_spin_splitting_meV": 0, "conduction_spin_splitting_coefficient_α_eV_Å": 0}, "structure": {"cell": {"a": 5.369, "c": 10.786}, "sites": [["Ac", "2b", 0, 0, 0], ["Sn", "2c", "1/3", "2/3", 0.25], ["Sb", "2d", "2/3", "1/3", 0.25], ["O", "12i", 0.0105, 0.3793, 0.6457]], "relaxed_in": "r²SCAN", "starting_structure": "a calculated one from the Alexandria database"}, "ground_state": {"method": "r²SCAN", "program": "dft", "energy_above_hull_meV_per_atom": 0, "magnetic_order": "none"}, "notes_on_the_results": {"notes": ["Without the coupling, neither edge is a threefold level that lies clear of the other bands, so no split-off energy is given."]}, "run_times": {"this_property": ["r²SCAN+SOC single point with band energies (18 atoms, 48 k-points, with a search for the band edges over many further k-points): 5.2 min on 16 vCPUs (Intel Xeon)."]}}